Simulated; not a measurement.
{"formula": "NaBe4SbO7", "space_group": "P6_3mc", "property": "Mössbauer parameters", "of": {"nucleus": "121Sb"}, "method": {"name": "r²SCAN", "program": "dft", "known_error": "In our tests its isomer shifts missed 16 measured ones by 0.5 mm/s on average, and its quadrupole couplings missed 83 measured ones of various elements, three of them Sb's, by 10% in the median."}, "notes": ["The parameters are for atoms at rest. Velocities are for the γ ray of 37.13 keV. The coupling is eQVzz, for the ground level's tabulated quadrupole moment Q of −543 mb (Stone, IAEA, INDC(NDS)-0833, 2021).", "The isomer shift is against InSb, from the density at the nucleus by a straight line that is fitted to the measured shifts of 16 sites. In our tests that line put InSb itself at +0.47 mm/s, and not at zero. How well it ranks similar crystals hasn't been tested.", "Spin–orbit coupling is left out, which can move the gradients at and beside Sb. In our tests it moved some heavy elements' by next to nothing, and Bi's in Bi₂Se₃ by over half.", "The remaining notes are on the crystal's structure and ground state.", "The gap in r²SCAN is typically 20 to 30% too narrow, by our tests."], "values": {"sites": {"Sb": {"isomer_shift_mm_per_s": 8.88, "quadrupole_coupling_mm_per_s": 0.12, "Vzz_1e21_V_per_m2": -0.29, "asymmetry": 0, "Vzz_axis": "along c"}}}, "structure": {"cell": {"a": 5.434, "c": 8.86}, "sites": [["Na", "2b", "1/3", "2/3", 0], ["Be", "2a", 0, 0, 0.0646], ["Be", "6c", 0.1657, 0.8343, 0.3125], ["Sb", "2b", "1/3", "2/3", 0.6254], ["O", "2a", 0, 0, 0.2504], ["O", "6c", 0.1614, 0.8386, 0.4972], ["O", "6c", 0.4954, 0.5046, 0.2544]], "relaxed_in": "r²SCAN", "starting_structure": "a measured one from the Crystallography Open Database"}, "ground_state": {"method": "r²SCAN", "program": "dft", "energy_above_hull_meV_per_atom": 0, "magnetic_order": "none"}, "notes_on_the_results": {"notes": ["By Löwdin's projections, Sb's valence shell holds 0.92 s and 1.72 p electrons, of which the p orbital along the axis of Vzz holds 0.58 electrons, and the two across it 0.57 each on average. These counts move charge from anions to cations, so they compare only between sites with like neighbours, and to about 0.03 electron. In our tests an imbalance of under 0.2 electron followed the gradient poorly. In a few test crystals an s electron was worth about −19 mm/s of shift, and a p electron +1."]}, "run_times": {"this_property": ["r²SCAN single point with electric field gradients (26 atoms, 245 k-points): 13 s on 4 vCPUs (AMD EPYC).", "r²SCAN single point (26 atoms, 245 k-points): 18 s on 4 vCPUs (AMD EPYC).", "Together these used 2.1 vCPU-minutes."]}}